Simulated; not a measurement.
{"material": "amorphous SiO₂/largely crystalline HfO₂ with an oxide layer of 75% Sc and 25% Nb", "family": "dipole layers between amorphous silica and largely crystalline hafnia", "design": {"dopant": "Sc", "codopant": "Nb", "share": 25}, "added_cations_1e14_per_cm2": {"Nb": 1.81, "Sc": 5.44}, "method": "Learned potentials made this structure. NEP89 quenched the two films, and PET-MAD relaxed them, and then, with every mass set to 25 u, melted the middle of the stack at 5000 K, held it at 3200 K for 4.5 ps, cooled it to 1400 K in 9 ps and then to 100 K, and relaxed it. r²SCAN at 500 eV (PAW, Γ point, dipole correction) then relaxed it for up to 12 steps, towards 0.12 eV/Å. Atoms tagged 0 stayed where the potentials put them, and those tagged 2 moved as one body. The undoped stacks' and crystalline oxides' values were calculated beforehand in the DFT code, with the same PAW files. A threshold shift is the vacuum step of a blank, which is the same stack with a layer of HfO₂, less this stack's.", "check_against_measurements": "This method missed its check: for six elements, differences between mean shifts were 0.32 V off, where 0.25 was allowed and predicting no change gives 0.44. That supports a large change's direction, and not its size. The other quantities are unchecked. No measured shift was compared for Nb. Measured with Sc alone, in other stacks: −0.05 V for a whole film of its oxide, with fixed charge taken out (Adachi et al., ECS Transactions 11(4), 157, 2007).", "limits": "There is no silicon channel, gate metal or fixed charge, and the layer was put at the interface by hand. The potentials have no explicit long-range electrostatics. PET-MAD's energies favour large dipoles more than r²SCAN's do, so it probably exaggerates differences between layers. The slab's free faces can set its gap. The melt's height is fixed by an assumed volume for each oxide, which the added thickness mostly repeats.", "note": "This is one small glass. Its step scatters from glass to glass by 0.6 to 1.2 V, depending on the layer, so only the mean of many is a prediction. A state's shares are as the DFT code divides it among the atoms, and another division would give other shares.", "zero_of_the_shifts": "The blank only adds HfO₂ to HfO₂, which should shift nothing, yet its vacuum step lies 0.26 ± 0.05 V from that of the stack with no layer, for an unknown cause. So the zero of these shifts is unsure by about that much, and those from the blank were mostly more negative than the measured ones. This layer's mean shift is negative from the blank and positive from the stack with no layer, so the calculation doesn't show which way it moves a threshold.", "threshold_shift_of_all_cells_V": {"mean": -0.209, "standard_error": 0.058, "cells": 128, "mean_from_the_stack_with_no_layer": 0.055}, "r2SCAN": {"vacuum_step_hafnia_less_silica_eV": -1.467, "slab_gap_eV": 3.293, "highest_filled_state_shares": {"O": 0.96, "Si": 0.0, "Hf": 0.04, "Sc": 0.0, "Nb": 0.0}, "lowest_empty_state_shares": {"O": 0.33, "Si": 0.0, "Hf": 0.07, "Sc": 0.07, "Nb": 0.53}, "threshold_shift_V": -0.532, "largest_force_left_eV_per_angstrom": 0.082, "dopants": {"Nb": {"effective_coordination_number": 4.33, "oxygen_bond_angstrom": 1.907, "share_of_its_oxygens_on_Si": 0.18, "share_of_its_oxygens_on_Hf": 0.64}, "Sc": {"effective_coordination_number": 4.76, "oxygen_bond_angstrom": 2.056, "share_of_its_oxygens_on_Si": 0.15, "share_of_its_oxygens_on_Hf": 0.7}}, "Si_O_Si_bridges": 47, "oxygens_on_one_Si": 4, "O_O_bonds": 0}, "HSE06_on_that_structure": {"vacuum_step_hafnia_less_silica_eV": -1.553, "slab_gap_eV": 4.41}, "structure_from_the_learned_potentials": {"cell_angstrom": [10.5, 10.5, 29.0], "elements": "O O O O Si O O Si O O O Si O O Si O O Si O O O O O O O O O O Si O Si O Si O O Si O Si O O O O Si O Si O O Si O O Si Si Si O O Si O O O O O Si Si O Si Si O Si Si Si O O O O O O O O O O O Hf Hf O Hf Hf O O O O O O O O O O O O O Hf O Hf O Hf O O O Hf O O O O Hf O O O O O Hf O Hf O Hf Hf Hf Hf Hf Hf Hf Hf O O O Hf Hf O O Hf O O O Hf O Hf O O O Sc Sc Sc O Sc O Nb O O Nb O O O O Sc O O O Sc", "tags": "1011110101001111001100110100100110001000100101010101011100000001010010011121111122212121112221212222221212111222111122121121111121221222222211121111111111111111111111", "positions_angstrom": [[1.284, 1.978, 9.894], [8.316, 8.392, 5.431], [6.208, 4.183, 11.334], [0.77, 10.452, 15.914], [1.502, 2.001, 11.505], [8.486, 5.055, 12.136], [6.318, 6.711, 5.252], [4.205, 0.93, 12.33], [1.421, 1.264, 5.506], [6.407, 10.258, 10.22], [6.534, 1.057, 5.931], [5.37, 5.598, 5.944], [4.439, 8.809, 9.913], [4.598, 5.097, 9.443], [8.773, 9.069, 11.477], [8.218, 2.764, 12.677], [9.181, 1.003, 5.572], [1.27, 0.757, 8.803], [8.117, 10.446, 12.093], [7.359, 2.101, 10.458], [0.269, 9.429, 5.707], [5.67, 9.144, 5.739], [8.264, 7.695, 12.163], [2.918, 7.055, 9.308], [2.613, 5.385, 7.547], [6.787, 6.446, 10.482], [7.86, 4.992, 8.108], [8.038, 2.604, 7.289], [5.481, 5.517, 10.729], [3.978, 0.631, 5.707], [2.709, 4.539, 6.163], [9.315, 6.29, 9.971], [3.538, 7.719, 10.654], [3.137, 3.019, 6.46], [5.168, 0.045, 8.004], [8.206, 8.943, 8.331], [1.245, 9.872, 9.639], [0.126, 0.5, 6.09], [1.202, 4.577, 5.57], [2.591, 0.856, 7.876], [0.592, 3.125, 12.206], [9.595, 8.329, 7.752], [6.825, 8.054, 6.013], [4.4, 6.582, 11.499], [2.78, 1.459, 6.375], [4.12, 0.812, 10.587], [8.992, 4.563, 5.769], [8.244, 6.388, 11.199], [10.44, 6.802, 5.778], [5.892, 1.249, 12.468], [10.389, 5.257, 6.251], [1.237, 9.528, 11.227], [3.793, 6.082, 8.388], [10.339, 8.976, 11.753], [8.985, 3.784, 10.056], [6.963, 0.807, 11.266], [3.939, 5.173, 5.275], [8.042, 10.459, 7.765], [7.034, 8.044, 7.642], [0.086, 0.824, 7.702], [4.993, 6.322, 7.344], [9.786, 8.22, 6.137], [7.77, 4.099, 6.758], [8.472, 8.961, 9.906], [9.235, 4.966, 8.978], [4.926, 10.295, 9.597], [6.305, 4.276, 6.1], [5.329, 0.082, 6.381], [7.782, 3.523, 11.222], [7.97, 1.132, 6.654], [10.423, 5.112, 7.886], [2.309, 8.339, 11.513], [3.021, 2.244, 12.194], [8.783, 2.967, 15.115], [5.75, 7.06, 23.694], [9.993, 7.151, 20.014], [4.732, 3.601, 20.089], [7.095, 7.016, 19.661], [7.167, 0.556, 19.918], [6.456, 1.215, 17.473], [8.512, 1.809, 21.932], [1.792, 8.806, 23.32], [4.378, 0.057, 22.221], [9.701, 5.233, 17.728], [9.626, 3.559, 22.221], [5.959, 5.368, 19.682], [5.79, 5.304, 21.738], [5.898, 10.333, 15.251], [9.808, 0.189, 20.093], [8.505, 0.387, 15.396], [8.192, 7.055, 23.746], [2.94, 0.057, 23.745], [3.263, 5.307, 21.932], [3.015, 7.986, 17.741], [0.499, 7.059, 23.692], [3.959, 1.383, 14.135], [5.75, 3.556, 23.696], [0.542, 8.805, 21.735], [2.94, 3.556, 23.748], [1.792, 5.306, 23.32], [8.191, 0.056, 23.744], [7.044, 8.806, 23.321], [2.996, 4.613, 13.699], [1.792, 1.805, 23.32], [1.862, 5.101, 19.148], [0.54, 5.307, 21.734], [7.091, 3.294, 18.998], [6.655, 8.975, 19.741], [0.053, 7.952, 17.122], [3.263, 1.808, 21.932], [8.514, 8.806, 21.931], [8.512, 5.308, 21.93], [9.209, 6.386, 16.235], [9.208, 2.039, 17.637], [4.028, 1.366, 18.163], [5.67, 8.988, 17.968], [8.191, 3.558, 23.748], [5.79, 1.799, 21.738], [9.752, 3.904, 13.556], [0.54, 1.798, 21.736], [4.753, 1.434, 16.193], [4.696, 10.345, 20.084], [7.043, 1.805, 23.322], [10.268, 8.97, 19.199], [5.552, 1.84, 19.48], [3.262, 6.072, 18.228], [3.644, 9.848, 18.435], [0.01, 5.244, 19.529], [4.377, 3.558, 22.224], [8.724, 1.829, 19.532], [2.94, 7.056, 23.746], [5.791, 8.805, 21.738], [8.377, 9.255, 18.443], [9.628, 0.058, 22.219], [7.043, 5.307, 23.322], [3.263, 8.807, 21.931], [0.5, 3.559, 23.69], [4.378, 7.059, 22.221], [5.75, 0.058, 23.694], [0.499, 0.057, 23.692], [0.821, 2.761, 14.741], [7.342, 9.891, 16.681], [9.646, 3.526, 20.127], [9.628, 7.058, 22.219], [2.598, 5.719, 16.404], [5.184, 5.505, 17.783], [1.341, 0.449, 12.019], [4.237, 9.27, 14.579], [6.093, 6.781, 16.446], [10.078, 1.566, 15.918], [1.542, 9.769, 18.51], [7.547, 3.312, 16.828], [6.198, 2.689, 15.41], [1.568, 8.931, 16.46], [4.084, 9.859, 12.747], [4.83, 7.319, 15.008], [2.677, 2.934, 14.313], [7.46, 5.32, 16.269], [4.404, 6.681, 19.99], [3.464, 10.125, 16.364], [7.734, 7.928, 16.128], [7.311, 1.615, 14.177], [3.384, 2.956, 15.996], [2.254, 8.231, 14.851], [9.981, 5.593, 14.617], [3.074, 6.329, 14.72]]}, "structure_after_r2SCAN": {"cell_angstrom": [10.5, 10.5, 29.0], "elements": "O O O O Si O O Si O O O Si O O Si O O Si O O O O O O O O O O Si O Si O Si O O Si O Si O O O O Si O Si O O Si O O Si Si Si O O Si O O O O O Si Si O Si Si O Si Si Si O O O O O O O O O O O Hf Hf O Hf Hf O O O O O O O O O O O O O Hf O Hf O Hf O O O Hf O O O O Hf O O O O O Hf O Hf O Hf Hf Hf Hf Hf Hf Hf Hf O O O Hf Hf O O Hf O O O Hf O Hf O O O Sc Sc Sc O Sc O Nb O O Nb O O O O Sc O O O Sc", "tags": "1011110101001111001100110100100110001000100101010101011100000001010010011121111122212121112221212222221212111222111122121121111121221222222211121111111111111111111111", "positions_angstrom": [[1.298, 2.001, 9.85], [8.316, 8.392, 5.431], [6.234, 4.21, 11.306], [1.076, 10.59, 15.641], [1.57, 2.055, 11.442], [8.486, 5.116, 12.111], [6.318, 6.711, 5.252], [4.284, 1.018, 12.242], [1.421, 1.264, 5.506], [6.43, 10.252, 10.196], [6.534, 1.057, 5.931], [5.37, 5.598, 5.944], [4.434, 8.835, 9.905], [4.596, 5.112, 9.454], [8.808, 9.117, 11.467], [8.334, 2.788, 12.55], [9.181, 1.003, 5.572], [1.27, 0.757, 8.803], [8.157, 10.52, 12.033], [7.366, 2.147, 10.347], [0.269, 9.429, 5.707], [5.67, 9.144, 5.739], [8.271, 7.752, 12.145], [2.924, 7.066, 9.306], [2.613, 5.385, 7.547], [6.768, 6.504, 10.484], [7.86, 4.992, 8.108], [8.038, 2.604, 7.289], [5.486, 5.544, 10.726], [3.978, 0.631, 5.707], [2.709, 4.539, 6.163], [9.288, 6.315, 9.943], [3.54, 7.745, 10.645], [3.137, 3.019, 6.46], [5.168, 0.045, 8.004], [8.206, 8.943, 8.331], [1.245, 9.885, 9.655], [0.126, 0.5, 6.09], [1.202, 4.577, 5.57], [2.591, 0.856, 7.876], [0.672, 3.21, 12.093], [9.595, 8.329, 7.752], [6.825, 8.054, 6.013], [4.403, 6.615, 11.505], [2.78, 1.459, 6.375], [4.17, 0.888, 10.51], [8.992, 4.563, 5.769], [8.236, 6.441, 11.18], [10.44, 6.802, 5.778], [5.966, 1.338, 12.368], [10.389, 5.257, 6.251], [1.269, 9.573, 11.248], [3.793, 6.082, 8.388], [10.366, 9.05, 11.8], [9.046, 3.794, 10.055], [7.003, 0.856, 11.171], [3.939, 5.173, 5.275], [8.042, 10.459, 7.765], [7.034, 8.044, 7.642], [0.086, 0.824, 7.702], [4.993, 6.322, 7.344], [9.786, 8.22, 6.137], [7.77, 4.099, 6.758], [8.521, 8.989, 9.899], [9.235, 4.966, 8.978], [4.946, 10.308, 9.581], [6.305, 4.276, 6.1], [5.329, 0.082, 6.381], [7.802, 3.545, 11.162], [7.97, 1.132, 6.654], [10.423, 5.112, 7.886], [2.324, 8.367, 11.52], [3.092, 2.326, 12.085], [8.978, 3.012, 14.948], [6.095, 7.208, 23.457], [10.336, 7.292, 19.785], [5.057, 3.753, 19.856], [7.429, 7.158, 19.428], [7.466, 0.691, 19.672], [6.703, 1.394, 17.249], [8.858, 1.957, 21.695], [2.138, 8.954, 23.083], [4.724, 0.205, 21.984], [10.031, 5.418, 17.524], [9.971, 3.707, 21.984], [6.295, 5.513, 19.446], [6.136, 5.452, 21.501], [6.153, 10.487, 15.036], [10.109, 0.32, 19.857], [8.758, 0.446, 15.223], [8.537, 7.203, 23.51], [3.285, 0.205, 23.508], [3.609, 5.455, 21.696], [3.269, 8.122, 17.558], [0.844, 7.207, 23.455], [4.069, 1.462, 13.996], [6.095, 3.704, 23.459], [0.887, 8.953, 21.498], [3.285, 3.704, 23.511], [2.137, 5.454, 23.083], [8.536, 0.204, 23.508], [7.39, 8.954, 23.085], [3.2, 4.71, 13.47], [2.138, 1.952, 23.084], [2.196, 5.246, 18.885], [0.886, 5.455, 21.497], [7.4, 3.427, 18.785], [6.943, 9.112, 19.514], [0.317, 8.118, 16.89], [3.608, 1.956, 21.695], [8.86, 8.954, 21.694], [8.857, 5.456, 21.693], [9.494, 6.521, 16.029], [9.469, 2.136, 17.433], [4.286, 1.496, 17.969], [5.933, 9.168, 17.761], [8.536, 3.706, 23.511], [6.136, 1.947, 21.502], [9.866, 4.007, 13.421], [0.885, 1.946, 21.499], [4.953, 1.576, 15.994], [4.99, 10.496, 19.871], [7.388, 1.953, 23.086], [10.555, 9.104, 18.956], [5.846, 1.975, 19.25], [3.593, 6.213, 17.968], [3.901, 9.986, 18.252], [0.357, 5.389, 19.308], [4.723, 3.706, 21.988], [9.032, 1.975, 19.332], [3.285, 7.204, 23.509], [6.136, 8.952, 21.501], [8.655, 9.39, 18.212], [9.974, 0.206, 21.982], [7.388, 5.454, 23.086], [3.608, 8.955, 21.694], [0.845, 3.707, 23.453], [4.723, 7.207, 21.985], [6.096, 0.206, 23.457], [0.844, 0.205, 23.455], [1.008, 2.94, 14.616], [7.576, 9.984, 16.494], [9.982, 3.674, 19.89], [9.974, 7.205, 21.982], [2.991, 5.878, 16.124], [5.523, 5.643, 17.55], [1.419, 0.513, 11.999], [4.512, 9.367, 14.411], [6.392, 6.798, 16.109], [10.321, 1.654, 15.728], [1.802, 9.933, 18.27], [7.769, 3.366, 16.618], [6.394, 2.795, 15.18], [1.853, 9.078, 16.236], [4.193, 9.929, 12.605], [5.126, 7.422, 14.71], [2.844, 3.078, 14.161], [7.788, 5.387, 16.024], [4.745, 6.839, 19.748], [3.739, 10.235, 16.186], [7.974, 8.029, 15.929], [7.494, 1.608, 14.024], [3.614, 3.108, 15.819], [2.548, 8.359, 14.649], [10.225, 5.712, 14.409], [3.363, 6.472, 14.397]]}, "run_times": ["melt and quench of 2 cells with the learned potential PET-MAD, 64 runs (166 atoms): 2,977 to 4,756 s each on 4 vCPUs (AMD EPYC, Intel Xeon).", "r²SCAN relaxation, 128 runs (166 atoms): 106 to 1,069 s each on 16 vCPUs (AMD EPYC, Intel Xeon).", "HSE06 single point, 4 runs (166 atoms): 467 to 502 s each on 16 vCPUs (AMD EPYC)."]}